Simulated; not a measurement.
{"formula": "Rb2KTbF6", "space_group": "P2_1/c", "property": "effective masses", "method": {"name": "r²SCAN without spin–orbit coupling or phonons, as the bare bands' conductivity masses, averaged over each edge's carriers at 300 K", "program": "Our DFT code and BoltzTraP2 26.3.1"}, "notes": ["A carrier's mass is the harmonic mean over directions.", "The distance to the next band is the least at one k-point, among the states within 0.1 eV of the edge.", "A density-of-states mass gives the effective density of states at 300 K, and can lie under the conductivity mass where a band isn't parabolic.", "Real 4f levels, which are left out, can lie within the gap, and then take the place of a band edge.", "Values are capped at 50 mₑ. A heavier mass is only rough, and the interpolation's noise can make it far too light.", "Coordinates of k are in the reciprocal axes of the conventional cell.", "The remaining notes are on the crystal's structure and ground state.", "Tb is calculated as trivalent, with its 4f electrons held in the core, so their moment and levels are left out. Its PAW file is pslibrary's, regenerated with an added f projector that was set by agreement with VASP.", "Tb's filled 4f level can really lie above the anions' bands, and narrow the gap greatly.", "The gap in r²SCAN is usually too narrow, unless a real 4f level lies inside it."], "caution": "Some of these results are doubtful; see the notes after them.", "structure": {"cell": {"a": 6.486, "b": 6.665, "c": 11.219, "beta": 124.88}, "sites": [["Rb", "4e", 0.234, 0.0463, 0.748], ["K", "2a", 0, 0, 0], ["Tb", "2d", 0.5, 0, 0.5], ["F", "4e", 0.1869, 0.1867, 0.4573], ["F", "4e", 0.2616, 0.7341, 0.444], ["F", "4e", 0.3661, 0.0393, 0.2728]], "relaxed_in": "r²SCAN", "starting_structure": "a calculated one from the Alexandria database"}, "values": {"electron_mass_mₑ": 0.54, "electron_masses_by_direction_mₑ": {"along b": 0.55, "across that direction": 0.54}, "electron_density_of_states_mass_mₑ": 0.54, "effective_density_of_conduction_states_at_300_K_per_cm3": 9.9e+18, "conduction_bottom_at": "Γ", "distance_to_the_next_conduction_band_eV": 1.72, "hole_mass_mₑ": 48, "hole_masses_by_direction_mₑ": {"along b": 31, "at 10° from [10−1]": "over 50", "at 25° from [101]": "over 50"}, "hole_density_of_states_mass_mₑ": 33, "effective_density_of_valence_states_at_300_K_per_cm3": 4.8e+21, "valence_top_at": "zone-boundary point k = (0, 0.5, 0.5)", "distance_to_the_next_valence_band_eV": 0.0}, "ground_state": {"method": "r²SCAN", "program": "our DFT code", "energy_above_hull_meV_per_atom": 15, "magnetic_order_without_4f_moments": "none"}, "notes_on_the_results": {"notes": ["Holes, whose edge lies at the zone-boundary point k = (0, 0.5, 0.5): 31.1 mₑ along b, 64 at 10° from [10−1] and 70 at 25° from [101], with a harmonic mean of 48.3. Their density-of-states mass, with all bands and valleys, is 33.3 mₑ. Two bands meet at the edge, to within 5 meV.", "A check of the slopes at some points suggests that the interpolation makes the holes about 11% too heavy."], "on_the_method": {"known_error": "We have no test on bands as narrow as its holes', whose masses depend strongly on the functional, and whose real carriers often hop as small polarons."}}, "run_times": {"this_property": ["Our DFT code, r²SCAN single point with band energies, 5 runs (20 atoms, 24 k-points): from 12 s (bands at 45 k-points) to 28 s (bands at 320 k-points) on 16 vCPUs (Intel Xeon), summing to 1.9 min.", "BoltzTraP2, band interpolation and Boltzmann transport (20 atoms, 23 bands, 311 irreducible k-points): 7 s on 4 vCPUs (Intel Xeon).", "Together these used 30 vCPU-minutes."]}}